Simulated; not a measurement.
{"formula": "KLiCeS3", "space_group": "P2_1/m", "property": "band gap under pressure", "method": {"name": "r²SCAN+rVV10, from cells of slightly less and more volume with the shape and atoms relaxed, at 0 K", "program": "dft", "known_error": "In our tests of r²SCAN on nine mostly stiff crystals without moments, the gap's dE/d ln V was on average 1.0 eV from the measured one and its dE/dP 7 meV per GPa, though a soft crystal's error per GPa can be many times that."}, "notes": ["The remaining notes are on the crystal's structure and ground state.", "r²SCAN leaves the 4f electron of trivalent Ce at the Fermi level, which can make an insulator a metal. A partly filled 4f shell has several states in r²SCAN, and a calculation can end in one that is up to 0.1 eV per atom above the lowest.", "The gap in r²SCAN+rVV10 is typically 20 to 30% too narrow, by our tests."], "caution": "Some of these results are doubtful; see the notes after them.", "structure": {"cell": {"a": 8.592, "b": 4.12, "c": 8.917, "beta": 104.28}, "sites": [["K", "2e", 0.2003, 0.25, 0.2479], ["Li", "2e", 0.08, 0.25, 0.591], ["Ce", "2e", 0.6788, 0.25, 0.1609], ["S", "2e", 0.1246, 0.25, 0.868], ["S", "2e", 0.5398, 0.25, 0.8433], ["S", "2e", 0.7985, 0.25, 0.4626]], "relaxed_in": "r²SCAN+rVV10", "starting_structure": "a calculated one from the Alexandria database"}, "values": {"gap_slope_with_pressure_meV_per_GPa": 22.8, "gap_slope_with_log_volume_eV": -0.63, "least_direct_gap_slope_with_log_volume_eV": -0.62, "hydrostatic_bulk_modulus_GPa": 27.6}, "ground_state": {"method": "r²SCAN+rVV10", "program": "dft", "energy_above_hull_meV_per_atom": 40, "band_gap_eV": 1.31, "magnetic_order": "none"}, "notes_on_the_results": {"notes": ["With 2% less and more volume (steps of 0.02 in ln V), and the shape and atoms relaxed, the pressure changes by +0.58 and −0.52 GPa, which is a bulk modulus of 27.6 GPa. Each 1% of volume changes a by 0.58%, b by 0.16% and c by 0.36%, and the angles too.", "The r²SCAN+rVV10 gap changes by +12 meV when squeezed and by −13 meV when stretched, so dE/d ln V is −0.63 eV and dE/dP is 22.8 meV per GPa.", "The gap stays direct, so the least direct gap has nearly the same slope.", "A slope of under 1 eV in the volume is within the method's error, so even its sign is unsure.", "The remaining notes are on the crystal's structure and ground state.", "Its Ce comes out tetravalent, with no moment, which is doubtful in a compound without N, O, F or Cl: in our tests Ce was trivalent in all 30 such compounds that had a gap and a measured structure, though most of their formulas ask for that. So the real crystal, if it exists, may have moments on Ce, and then a narrower gap or none, whatever the method's usual error."]}, "run_times": {"this_property": ["r²SCAN+rVV10 relaxation in a fixed cell, 7 runs (12 atoms, 144 k-points): from 13 s (4 steps) to 25 s (3 steps) on 16 vCPUs (Intel Xeon), summing to 2.2 min.", "r²SCAN+rVV10 single point with band energies, 3 runs (12 atoms, 36 k-points): from 7 s (bands at 47 k-points) to 8 s (bands at 63 k-points) on 16 vCPUs (Intel Xeon), summing to 22 s.", "Together these used 41 vCPU-minutes."]}}